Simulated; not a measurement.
{"series": "Wet etching of Si(OSiH₃)₂(GeH₃)–GeH₃, with 3 further water molecules", "what_changes": "the etchant", "about": "These values are gathered from the members' own records, and the series may have further members that aren't given here. A pair of members is compared in the methods that have both. The methods disagree on it if two put it in opposite orders, each by more than any stated margin, and it's otherwise too close to tell if one is within that margin. Signs are counted likewise. A percentage is null where the mean size is within the margin. Agreement between methods doesn't show that they're right.", "quantities": [{"quantity": "the free-energy barrier at 25 °C, in kJ/mol, as the largest rise from the separate reactants, their complex or an intermediate", "methods_and_checks": ["Each cluster is a free molecule, whose name gives the bond that breaks after a dash, or as atoms 1 and 2 of its SMILES, and one step's rate isn't a film's etch rate. The functionals' values are def2-TZVPD single points by PySCF 2.15.1, in SMD water unless another continuum is named, on B3LYP-D4's structures, which a learned potential proposed, and with B3LYP-D4's vibrations. Any CCSD(T) is Psi4 1.11's DLPNO, with MP2's correction to the basis limit and ωB97M-V's solvation. The separate reactants are the cluster alone, and the etchant with its waters, each at 1 mol/L but for water, which is pure. Every method's barrier is along the path whose top is the lowest found by ωB97M-V, though it may start from a minimum beside that path, and every method's highest free energy is on that same path, which needn't be the lowest by the other methods. These calculations missed their check against measurements. ωB97M-V's barriers are 13 kJ/mol (17%) off on average for molecules in water, and order 49 of 53 clearly different pairs rightly, but its differences are about as far off as the measured ones are large. Against films' etch rates it's 27 kJ/mol (30%) off for Si, Ge and their compounds, and 44 (54%) too low for metals' oxides. It orders only 24 of 35 clear pairs of films rightly, and wrongly makes nitride faster than silica in dilute HF, and Ge slower than Si in H₂O₂.", {"for": ["OH⁻"], "about": "Water's own path also runs in such a bath, so a barrier above water's doesn't mean that this etchant slows the step."}, {"for": ["H₂O₂, as an oxidant", "HO₂⁻, as an oxidant", "peracetic acid, as an oxidant"], "about": "In our oxidations by peroxides, ωB97M-V is on average 14 kJ/mol (about 12% of the barrier) above CCSD(T) at 100 highest saddles whose O–O is over 1.7 Å, by up to 49, but on average level with it at 292 shorter ones. So a barrier with a long O–O is probably too high, and its choice between two mechanisms with unlike O–O lengths is unreliable."}, {"for": ["H₂O₂, as an oxidant", "HO₂⁻, as an oxidant", "peracetic acid, as an oxidant"], "about": "The products' complex is the lowest oxidised form that was found, which may lie further steps beyond the last saddle."}], "members": [{"member": "water", "note": "Direct.", "ωB97M-V": 71.8, "PBE0-D3(BJ)": 76.8, "r²SCAN-D4": 69.6, "LC-ωPBE-D3(BJ)": 87.0, "ωB97M-V in C-PCM": 81.0}, {"member": "OH⁻", "note": "Associative.", "ωB97M-V": 36.3, "PBE0-D3(BJ)": 41.7, "r²SCAN-D4": 32.9, "LC-ωPBE-D3(BJ)": 42.3, "ωB97M-V in C-PCM": 48.5}, {"member": "HF", "note": "Associative.", "ωB97M-V": 65.1, "PBE0-D3(BJ)": 68.0, "r²SCAN-D4": 59.7, "LC-ωPBE-D3(BJ)": 76.6, "ωB97M-V in C-PCM": 85.8}, {"member": "F⁻", "note": "Associative.", "ωB97M-V": 37.5, "PBE0-D3(BJ)": 51.7, "r²SCAN-D4": 39.1, "LC-ωPBE-D3(BJ)": 66.6, "ωB97M-V in C-PCM": 31.1}, {"member": "HF₂⁻", "note": "Associative.", "ωB97M-V": 58.8, "PBE0-D3(BJ)": 61.8, "r²SCAN-D4": 49.3, "LC-ωPBE-D3(BJ)": 74.5, "ωB97M-V in C-PCM": 57.2}, {"member": "H₂O₂, as an oxidant", "note": "Oxidation in several steps.", "ωB97M-V": 102.8, "PBE0-D3(BJ)": 88.3, "r²SCAN-D4": 59.6, "LC-ωPBE-D3(BJ)": 119.6, "ωB97M-V in C-PCM": 111.3}, {"member": "HO₂⁻, as an oxidant", "note": "Oxidation in several steps. Its record lists a doubt.", "ωB97M-V": 48.6, "PBE0-D3(BJ)": 49.7, "r²SCAN-D4": 46.5, "LC-ωPBE-D3(BJ)": 52.5, "ωB97M-V in C-PCM": 52.4}, {"member": "peracetic acid, as an oxidant", "note": "Oxidation in several steps.", "ωB97M-V": 79.4, "PBE0-D3(BJ)": 73.2, "r²SCAN-D4": 55.8, "LC-ωPBE-D3(BJ)": 94.4, "ωB97M-V in C-PCM": 95.6}], "agreement": {"margin": 4.0, "all methods": {"on_each_member's_sign": {"agree": 8, "disagree": 0}, "on_each_pair's_order": {"agree": 17, "disagree": 5, "too_close_to_tell": 6}}, "PBE0-D3(BJ) against ωB97M-V": {"on_each_member's_sign": {"agree": 8, "disagree": 0}, "on_each_pair's_order": {"agree": 25, "disagree": 0, "too_close_to_tell": 3}, "mean_difference": 1.36, "mean_absolute_difference_as_percent_of_the_mean_size": 10.5, "mean_absolute_difference_in_changes_between_members_as_percent_of_their_mean_size": 36.1}, "r²SCAN-D4 against ωB97M-V": {"on_each_member's_sign": {"agree": 8, "disagree": 0}, "on_each_pair's_order": {"agree": 21, "disagree": 2, "too_close_to_tell": 5}, "mean_difference": -11.0, "mean_absolute_difference_as_percent_of_the_mean_size": 18.2, "mean_absolute_difference_in_changes_between_members_as_percent_of_their_mean_size": 59.3}, "LC-ωPBE-D3(BJ) against ωB97M-V": {"on_each_member's_sign": {"agree": 8, "disagree": 0}, "on_each_pair's_order": {"agree": 25, "disagree": 1, "too_close_to_tell": 2}, "mean_difference": 14.1, "mean_absolute_difference_as_percent_of_the_mean_size": 22.6, "mean_absolute_difference_in_changes_between_members_as_percent_of_their_mean_size": 32.4}, "ωB97M-V in C-PCM against ωB97M-V": {"on_each_member's_sign": {"agree": 8, "disagree": 0}, "on_each_pair's_order": {"agree": 25, "disagree": 1, "too_close_to_tell": 2}, "mean_difference": 7.83, "mean_absolute_difference_as_percent_of_the_mean_size": 15.7, "mean_absolute_difference_in_changes_between_members_as_percent_of_their_mean_size": 40.6}}}, {"quantity": "the path's highest free energy above the separate reactants at 25 °C, in kJ/mol", "methods_and_checks": ["Each cluster is a free molecule, whose name gives the bond that breaks after a dash, or as atoms 1 and 2 of its SMILES, and one step's rate isn't a film's etch rate. The functionals' values are def2-TZVPD single points by PySCF 2.15.1, in SMD water unless another continuum is named, on B3LYP-D4's structures, which a learned potential proposed, and with B3LYP-D4's vibrations. Any CCSD(T) is Psi4 1.11's DLPNO, with MP2's correction to the basis limit and ωB97M-V's solvation. The separate reactants are the cluster alone, and the etchant with its waters, each at 1 mol/L but for water, which is pure. Every method's barrier is along the path whose top is the lowest found by ωB97M-V, though it may start from a minimum beside that path, and every method's highest free energy is on that same path, which needn't be the lowest by the other methods. These calculations missed their check against measurements. ωB97M-V's barriers are 13 kJ/mol (17%) off on average for molecules in water, and order 49 of 53 clearly different pairs rightly, but its differences are about as far off as the measured ones are large. Against films' etch rates it's 27 kJ/mol (30%) off for Si, Ge and their compounds, and 44 (54%) too low for metals' oxides. It orders only 24 of 35 clear pairs of films rightly, and wrongly makes nitride faster than silica in dilute HF, and Ge slower than Si in H₂O₂.", {"for": ["OH⁻"], "about": "Water's own path also runs in such a bath, so a barrier above water's doesn't mean that this etchant slows the step."}, {"for": ["H₂O₂, as an oxidant", "HO₂⁻, as an oxidant", "peracetic acid, as an oxidant"], "about": "In our oxidations by peroxides, ωB97M-V is on average 14 kJ/mol (about 12% of the barrier) above CCSD(T) at 100 highest saddles whose O–O is over 1.7 Å, by up to 49, but on average level with it at 292 shorter ones. So a barrier with a long O–O is probably too high, and its choice between two mechanisms with unlike O–O lengths is unreliable."}, {"for": ["H₂O₂, as an oxidant", "HO₂⁻, as an oxidant", "peracetic acid, as an oxidant"], "about": "The products' complex is the lowest oxidised form that was found, which may lie further steps beyond the last saddle."}], "members": [{"member": "water", "ωB97M-V": 71.8, "PBE0-D3(BJ)": 76.8, "r²SCAN-D4": 69.6, "LC-ωPBE-D3(BJ)": 87.0, "ωB97M-V in C-PCM": 81.0}, {"member": "OH⁻", "ωB97M-V": 36.3, "PBE0-D3(BJ)": 41.7, "r²SCAN-D4": 32.9, "LC-ωPBE-D3(BJ)": 42.3, "ωB97M-V in C-PCM": 48.5}, {"member": "HF", "ωB97M-V": 65.1, "PBE0-D3(BJ)": 68.0, "r²SCAN-D4": 59.7, "LC-ωPBE-D3(BJ)": 76.6, "ωB97M-V in C-PCM": 85.8}, {"member": "F⁻", "ωB97M-V": 37.5, "PBE0-D3(BJ)": 51.7, "r²SCAN-D4": 39.1, "LC-ωPBE-D3(BJ)": 66.6, "ωB97M-V in C-PCM": 31.1}, {"member": "HF₂⁻", "ωB97M-V": 58.8, "PBE0-D3(BJ)": 61.8, "r²SCAN-D4": 49.3, "LC-ωPBE-D3(BJ)": 74.5, "ωB97M-V in C-PCM": 57.2}, {"member": "H₂O₂, as an oxidant", "ωB97M-V": 102.8, "PBE0-D3(BJ)": 88.3, "r²SCAN-D4": 59.6, "LC-ωPBE-D3(BJ)": 119.6, "ωB97M-V in C-PCM": 111.3}, {"member": "HO₂⁻, as an oxidant", "ωB97M-V": 48.6, "PBE0-D3(BJ)": 49.7, "r²SCAN-D4": 46.5, "LC-ωPBE-D3(BJ)": 52.5, "ωB97M-V in C-PCM": 52.4}, {"member": "peracetic acid, as an oxidant", "ωB97M-V": 79.4, "PBE0-D3(BJ)": 73.2, "r²SCAN-D4": 55.8, "LC-ωPBE-D3(BJ)": 94.4, "ωB97M-V in C-PCM": 95.6}], "agreement": {"margin": 4.0, "all methods": {"on_each_member's_sign": {"agree": 8, "disagree": 0}, "on_each_pair's_order": {"agree": 17, "disagree": 5, "too_close_to_tell": 6}}, "PBE0-D3(BJ) against ωB97M-V": {"on_each_member's_sign": {"agree": 8, "disagree": 0}, "on_each_pair's_order": {"agree": 25, "disagree": 0, "too_close_to_tell": 3}, "mean_difference": 1.36, "mean_absolute_difference_as_percent_of_the_mean_size": 10.5, "mean_absolute_difference_in_changes_between_members_as_percent_of_their_mean_size": 36.1}, "r²SCAN-D4 against ωB97M-V": {"on_each_member's_sign": {"agree": 8, "disagree": 0}, "on_each_pair's_order": {"agree": 21, "disagree": 2, "too_close_to_tell": 5}, "mean_difference": -11.0, "mean_absolute_difference_as_percent_of_the_mean_size": 18.2, "mean_absolute_difference_in_changes_between_members_as_percent_of_their_mean_size": 59.3}, "LC-ωPBE-D3(BJ) against ωB97M-V": {"on_each_member's_sign": {"agree": 8, "disagree": 0}, "on_each_pair's_order": {"agree": 25, "disagree": 1, "too_close_to_tell": 2}, "mean_difference": 14.1, "mean_absolute_difference_as_percent_of_the_mean_size": 22.6, "mean_absolute_difference_in_changes_between_members_as_percent_of_their_mean_size": 32.4}, "ωB97M-V in C-PCM against ωB97M-V": {"on_each_member's_sign": {"agree": 8, "disagree": 0}, "on_each_pair's_order": {"agree": 25, "disagree": 1, "too_close_to_tell": 2}, "mean_difference": 7.83, "mean_absolute_difference_as_percent_of_the_mean_size": 15.7, "mean_absolute_difference_in_changes_between_members_as_percent_of_their_mean_size": 40.6}}}, {"quantity": "the free energy of the whole reaction with the neutral reagent, between separate molecules with no explicit water at 25 °C, in kJ/mol", "methods_and_checks": ["Each cluster is a free molecule, whose name gives the bond that breaks after a dash, or as atoms 1 and 2 of its SMILES, and one step's rate isn't a film's etch rate. The functionals' values are def2-TZVPD single points by PySCF 2.15.1, in SMD water unless another continuum is named, on B3LYP-D4's structures, which a learned potential proposed, and with B3LYP-D4's vibrations. Any CCSD(T) is Psi4 1.11's DLPNO, with MP2's correction to the basis limit and ωB97M-V's solvation. The separate reactants are the cluster alone, and the etchant with its waters, each at 1 mol/L but for water, which is pure.", "Against eight measured equilibria, ωB97M-V's net reactions are 28 kJ/mol (109%) too favourable for the four in which HF replaces a borate's OH, and 6 (47%) off on average for the rest.", {"for": ["HF"], "about": "Against the NBS tables (Wagman et al., J. Phys. Chem. Ref. Data 11, Suppl. 2, 1982), ωB97M-V in SMD hydrates a lone HF 14 kJ/mol (43%) too weakly, and a water 4 kJ/mol (16%) too strongly, which by itself makes the side with HF too high."}], "members": [{"member": "water", "ωB97M-V": -111.1, "PBE0-D3(BJ)": -94.2, "r²SCAN-D4": -108.9, "LC-ωPBE-D3(BJ)": -101.3, "CCSD(T)": -106.2, "ωB97M-V in C-PCM": -114.7}, {"member": "HF", "ωB97M-V": -145.7, "PBE0-D3(BJ)": -126.3, "r²SCAN-D4": -143.9, "LC-ωPBE-D3(BJ)": -134.3, "CCSD(T)": -140.7, "ωB97M-V in C-PCM": -146.0}, {"member": "H₂O₂, as an oxidant", "ωB97M-V": -473.3, "PBE0-D3(BJ)": -451.0, "r²SCAN-D4": -463.4, "LC-ωPBE-D3(BJ)": -466.8, "CCSD(T)": -478.1, "ωB97M-V in C-PCM": -470.0}, {"member": "peracetic acid, as an oxidant", "ωB97M-V": -476.6, "PBE0-D3(BJ)": -452.0, "r²SCAN-D4": -457.3, "LC-ωPBE-D3(BJ)": -471.2, "CCSD(T)": -478.7, "ωB97M-V in C-PCM": -471.4}], "agreement": {"margin": 4.0, "all methods": {"on_each_member's_sign": {"agree": 4, "disagree": 0}, "on_each_pair's_order": {"agree": 5, "disagree": 1}}, "PBE0-D3(BJ) against ωB97M-V": {"on_each_member's_sign": {"agree": 4, "disagree": 0}, "on_each_pair's_order": {"agree": 5, "disagree": 0, "too_close_to_tell": 1}, "mean_difference": 20.8, "mean_absolute_difference_as_percent_of_the_mean_size": 6.9, "mean_absolute_difference_in_changes_between_members_as_percent_of_their_mean_size": 1.8}, "r²SCAN-D4 against ωB97M-V": {"on_each_member's_sign": {"agree": 4, "disagree": 0}, "on_each_pair's_order": {"agree": 5, "disagree": 0, "too_close_to_tell": 1}, "mean_difference": 8.3, "mean_absolute_difference_as_percent_of_the_mean_size": 2.8, "mean_absolute_difference_in_changes_between_members_as_percent_of_their_mean_size": 4.2}, "LC-ωPBE-D3(BJ) against ωB97M-V": {"on_each_member's_sign": {"agree": 4, "disagree": 0}, "on_each_pair's_order": {"agree": 5, "disagree": 0, "too_close_to_tell": 1}, "mean_difference": 8.28, "mean_absolute_difference_as_percent_of_the_mean_size": 2.7, "mean_absolute_difference_in_changes_between_members_as_percent_of_their_mean_size": 1.5}, "CCSD(T) against ωB97M-V": {"on_each_member's_sign": {"agree": 4, "disagree": 0}, "on_each_pair's_order": {"agree": 5, "disagree": 0, "too_close_to_tell": 1}, "mean_difference": 0.75, "mean_absolute_difference_as_percent_of_the_mean_size": 1.4, "mean_absolute_difference_in_changes_between_members_as_percent_of_their_mean_size": 2.6}, "ωB97M-V in C-PCM against ωB97M-V": {"on_each_member's_sign": {"agree": 4, "disagree": 0}, "on_each_pair's_order": {"agree": 5, "disagree": 0, "too_close_to_tell": 1}, "mean_difference": 1.15, "mean_absolute_difference_as_percent_of_the_mean_size": 1.0, "mean_absolute_difference_in_changes_between_members_as_percent_of_their_mean_size": 2.1}}}]}